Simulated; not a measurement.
{"formula": "Ba3In(BO3)3", "space_group": "R-3", "property": "orbital make-up of the electronic states", "method": {"name": "r²SCAN, with Löwdin's projections of the states", "program": "our DFT code", "known_error": "In our tests on 61 crystals, our DFT code and VASP agreed within 0.05 eV on a centre and 1 point on a share nine times in ten, but another choice of orbitals often changes a share by 10 to 60% of itself, and typically moves a centre by 0.1 eV, or by 0.3 for an early metal's d and 0.7 for a metal's p."}, "notes": ["Our DFT code projects the states on free atoms' orbitals, made orthogonal by Löwdin's method, and our own script averages over energy, so counts and shares are approximate.", "A shell's centre is the mean energy of the middle 80% of its filled states, over all its element's atoms, and its marks are the means around their 10% and 90% points. Its count includes its share of the bonds, so a formally empty shell has one too.", "What a shell has below the lowest energy that is counted, as in the 2s bands of N, O and F, is left out, so its count can be short.", "Energies are from the valence-band top, and states are counted down to −12 eV, or −17 for Ba 5p and In 5s. A shell may have gaps between its marks, so its centre is a mean and needn't be a level. Weight in a distant band can pull a mark far out, and the centre too.", "The shares of the highest filled and the lowest empty state are means over any states that are degenerate with them. Those within 0.3 eV can differ, since a flatter band nearby can outweigh that state.", "The empty d shell of Ba is projected on for the shares, and not for the counts.", "The d shell of Ba is wide enough to take in part of the neighbours' states, so its weight in the filled states can be too high.", "These states are calculated without spin–orbit coupling, which would split Ba 5p and In 5p.", "The remaining notes are on the crystal's structure and ground state.", "The gap in r²SCAN is typically 20 to 30% too narrow, by our tests."], "caution": "Some of these results are doubtful; see the notes after them.", "structure": {"cell": {"a": 12.781, "c": 9.401}, "sites": [["Ba", "18f", 0.0388, 0.4701, 0.3055], ["In", "3a", 0, 0, 0], ["In", "3b", 0, 0, 0.5], ["B", "18f", 0.0553, 0.1864, 0.235], ["O", "18f", 0.0114, 0.2579, 0.1866], ["O", "18f", 0.032, 0.8834, 0.1451], ["O", "18f", 0.0496, 0.1621, 0.3799]], "relaxed_in": "r²SCAN", "starting_structure": "a calculated one from the Materials Project"}, "values": {"filled_shells": {"Ba 5p": {"electrons_per_atom": 5.9, "centre_eV": -10.48, "lower_mark_eV": -10.8, "upper_mark_eV": -9.2}, "In 5s": {"electrons_per_atom": 0.5, "centre_eV": -5.62, "lower_mark_eV": -7.0, "upper_mark_eV": -2.2}, "In 5p": {"electrons_per_atom": 0.8, "centre_eV": -4.14, "lower_mark_eV": -6.9, "upper_mark_eV": -1.6}, "B 2p": {"electrons_per_atom": 1.1, "centre_eV": -3.97, "lower_mark_eV": -6.2, "upper_mark_eV": -2.8}, "O 2p": {"electrons_per_atom": 5.1, "centre_eV": -2.35, "lower_mark_eV": -5.3, "upper_mark_eV": -0.5}}, "shares_within_0.3_eV_of_the_valence_band_top_percent": {"O 2p": 94, "Ba 5d": 3, "the rest": 2}, "shares_within_0.3_eV_of_the_conduction_band_bottom_percent": {"In 5s": 32, "O 2p": 11, "Ba 5d": 8, "B 2p": 6, "the rest": 43}, "shares_of_the_highest_filled_state_percent": {"O 2p": 95, "Ba 5d": 1, "the rest": 3}, "shares_of_the_lowest_empty_state_percent": {"In 5s": 29, "O 2p": 9, "Ba 5d": 6, "B 2p": 5, "the rest": 51}}, "ground_state": {"method": "r²SCAN", "program": "our DFT code", "energy_above_hull_meV_per_atom": 0, "magnetic_order": "none"}, "notes_on_the_results": {"notes": ["The highest energy at which Ba 5p holds most of the states is −10.19 eV, and the next band begins 3.05 eV above that.", "The rest of the states lies in shells that aren't named, such as most elements' outer s, or in no orbital, as between the atoms. At the conduction-band bottom it is so large that the named shells are a poor description. Most metals' empty p shells aren't projected on, so their neighbours' counts and shares take in part of that weight."]}, "run_times": {"this_property": ["Our DFT code, r²SCAN single point with density of states, 2 runs (32 atoms, 4×4×4 k-mesh, 8×8×8 k-mesh for the density of states): 39 to 51 s each on 16 vCPUs (AMD EPYC).", "Of these, the runs added for the analysis of the shells (methods run: r²SCAN) used 10 vCPU-minutes.", "Of these, the runs added for the analysis of the band edges (methods run: r²SCAN) used 14 vCPU-minutes.", "A calculation may also rest on runs that weren't added for it."]}}